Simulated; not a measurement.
{"formula": "LaNiB4", "space_group": "I4/mmm", "property": "relaxed structure and formation energy", "method": {"name": "r²SCAN", "program": "dft", "known_error": "On alloys and other crystals with few anions or none in our tests, it missed measured formation enthalpies by 0.05 eV per atom and volumes by 1.5% on average. Its competing phases and elements may have used any of our builds. Put on one zero, their energies agreed within 0.13 meV per atom in nine of ten, but about one magnetic run in fifty ended in another state."}, "notes": ["A learned potential took the relaxation's first steps, and DFT finished it. No distortion of lower symmetry was looked for, except any that an order of spins or orbitals brings, so the crystal may be unstable against one.", "The hull is built from a list of measured and predicted phases of these elements, in the same method. Most of those were relaxed by a learned potential and then loosely by DFT, which in a few left the potential's cell as it was.", "In our tests the cohesive energies of 22 transition metals missed by 0.4 eV per atom on average, and a compound carries its elements' errors in proportion.", "The states at the Fermi level are averaged over about 0.1 eV.", "A label such as La1 counts that element's sites, in the structure's order.", "The formation energy is relative to double hcp La, ferromagnetic fcc Ni and α-rhombohedral B.", "Our list of phases has no other structure of this formula, so none was compared."], "values": {"formation_energy_eV_per_atom": -0.56, "energy_above_hull_meV_per_atom": 28, "cohesive_energy_eV_per_atom": 6.12, "band_gap_eV": 0.0, "states_at_fermi_level_per_eV_per_atom": 0.39, "unenhanced_sommerfeld_coefficient_mJ_per_K2_per_mol_of_atoms": 0.92, "density_g_per_cm3": 6.1, "volume_Å3_per_atom": 10.93, "magnetic_order": "none", "dimensions_of_bonding": 3, "is_polar": false, "nearest_neighbours_Å": {"B–B": 1.76, "Ni–B": 2.13, "La–B": 2.87}, "neighbours": {"La1": "16 B (8 at 2.88 and 8 at 2.91 Å), 4 Ni at 3.04 Å and 4 La at 3.90 Å", "La2": "16 B (4 at 2.87 and 12 at 2.94 Å), 4 Ni at 3.10 Å and 5 La (1 at 3.59 and 4 at 3.90 Å)", "Ni": "6 B (2 at 2.13 and 4 at 2.25 Å), 2 Ni at 2.49 Å and 4 La (2 at 3.04 and 2 at 3.10 Å)", "B1": "4 B (3 at 1.76 and 1 at 1.80 Å), 1 Ni at 2.13 Å and 4 La (2 at 2.91 and 2 at 2.94 Å)", "B2": "3 B at 1.76 Å, 2 Ni at 2.25 Å and 4 La (1 at 2.87, 2 at 2.88 and 1 at 2.94 Å)"}, "lowest_mixture_of_other_formulas": [{"formula": "La2NiB10", "space_group": "Pbam", "share_of_atoms": 0.722, "formation_energy_eV_per_atom": -0.623, "structure_is_by_analogy": true}, {"formula": "LaNi3B", "space_group": "Imma", "share_of_atoms": 0.185, "formation_energy_eV_per_atom": -0.433, "structure_is_from": "the Materials Project"}, {"formula": "LaB4", "space_group": "P4/mbm", "share_of_atoms": 0.093, "formation_energy_eV_per_atom": -0.623, "structure_is_from": "the Materials Project"}], "energy_above_that_mixture_meV_per_atom": 28}, "structure": {"cell": {"a": 7.763, "c": 8.707}, "sites": [["La", "4d", 0, 0.5, 0.25], ["La", "4e", 0, 0, 0.2937], ["Ni", "8i", 0.2264, 0, 0], ["B", "16l", 0.2223, 0.3864, 0], ["B", "16m", 0.2356, 0.2356, 0.1503]], "relaxed_in": "r²SCAN", "before_relaxation": {"source": "a guess, made by putting other elements into another crystal's structure, and relaxing or resizing it with learned potentials", "space_group": "I4/mmm", "cell": {"a": 7.766, "c": 8.732}, "sites": [["La", "4d", 0, 0.5, 0.25], ["La", "4e", 0, 0, 0.2968], ["Ni", "8i", 0.2263, 0, 0], ["B", "16l", 0.2226, 0.3863, 0], ["B", "16m", 0.2354, 0.2354, 0.1499]]}}, "notes_on_the_results": {"notes": ["The relaxed crystal is itself among the listed phases, one built by analogy with a form of PrNiB₄.", "No lower state came from starting with parallel or opposed spins."]}, "run_times": {"relaxation_and_ground_state": ["The learned potential PET-OMat, first guess at the structure, which DFT may not use (24 atoms): 7 s on 4 vCPUs (AMD EPYC).", "r²SCAN single point, 3 runs (24 atoms): from 13 s (128 k-points, light settings) to 21 s (45 k-points, spin-polarised) on 4 vCPUs (AMD EPYC), summing to 48 s.", "r²SCAN single point, 9 runs: from 7 s (24 atoms, 5×5×5 k-mesh, spin-polarised, light settings) to 19 s (48 atoms, 64 k-points, spin-polarised, light settings) on 16 vCPUs, summing to 1.8 min.", "r²SCAN relaxation (24 atoms, 192 k-points, 6 steps): 13 s on 16 vCPUs (AMD EPYC).", "r²SCAN single point with band energies (24 atoms, 192 k-points, bands at 94 k-points): 11 s on 16 vCPUs (AMD EPYC).", "Together these used 39 vCPU-minutes."]}}